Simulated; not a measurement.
{"formula": "PtScF6", "space_group": "P-1", "property": "band gap and magnetic moments under pressure", "method": {"name": "r²SCAN, from cells of slightly less and more volume with the shape and atoms relaxed, at 0 K", "program": "dft", "known_error": "In our tests of r²SCAN on nine mostly stiff crystals without moments, the gap's dE/d ln V was on average 1.0 eV from the measured one and its dE/dP 7 meV per GPa, though a soft crystal's error per GPa can be many times that, and those tests say nothing of a magnet's slopes."}, "notes": ["The slopes leave out spin–orbit coupling, which can change them.", "The remaining notes are on the crystal's structure and ground state.", "The magnetic orders were compared without spin–orbit coupling, which is strong on Pt, and can change which is lowest.", "r²SCAN can choose the wrong magnetic order, or give one to a crystal that really has none."], "caution": "Some of these results are doubtful; see the notes after them.", "structure": {"cell": {"a": 5.12, "b": 5.118, "c": 5.557, "alpha": 63.66, "beta": 89.53, "gamma": 61.51}, "sites": [["Pt", "1a", 0, 0, 0], ["Sc", "1f", 0.5, 0, 0.5], ["F", "2i", 0.1168, 0.1323, 0.2464], ["F", "2i", 0.2369, 0.149, 0.7485], ["F", "2i", 0.4112, 0.4688, 0.2664]], "relaxed_in": "r²SCAN", "starting_structure": "a calculated one from the Alexandria database"}, "values": {"gap_slope_with_pressure_meV_per_GPa": -10.9, "gap_slope_with_log_volume_eV": 0.22, "least_direct_gap_slope_with_log_volume_eV": 0.22, "log_moment_slope_with_log_volume": -0.02, "hydrostatic_bulk_modulus_GPa": 20.5}, "ground_state": {"method": "r²SCAN", "program": "dft", "energy_above_hull_meV_per_atom": 81, "band_gap_eV": 1.63, "band_gap_with_spin_orbit_eV": 1.53, "magnetic_order": "antiferromagnetic"}, "notes_on_the_results": {"notes": ["With 2% less and more volume (steps of 0.02 in ln V), and the shape and atoms relaxed, in the same magnetic order, the pressure changes by +0.46 and −0.36 GPa, which is a bulk modulus of 20.5 GPa. Each 1% of volume changes a by 0.45%, b by 0.69% and c by 0.11%, and the angles too.", "The r²SCAN gap changes by −3 meV when squeezed and by +6 meV when stretched, so dE/d ln V is 0.22 eV and dE/dP is −10.9 meV per GPa. The two sides differ, so that slope is rough.", "The gap stays direct, so the least direct gap has nearly the same slope.", "The integral of the spin density's size, which is 0.13 μB per atom, changes by +0.05% when squeezed and by −0.05% when stretched, so d ln m/d ln V is −0.02.", "A slope of under 1 eV in the volume is within the method's error, so even its sign is unsure.", "The remaining notes are on the crystal's structure and ground state.", "Without a U, the gap in r²SCAN of a compound with moments on an open d shell can be several times too narrow."]}, "run_times": {"this_property": ["r²SCAN relaxation in a fixed cell, 11 runs (16 atoms, 196 k-points, spin-polarised): from 29 s (2 steps) to 61 s (6 steps) on 16 vCPUs (AMD EPYC), summing to 9.2 min.", "r²SCAN single point with band energies, 3 runs (16 atoms, 196 k-points, bands at 96 k-points, spin-polarised): 26 to 29 s each on 16 vCPUs (AMD EPYC), summing to 83 s.", "Together these used 2.8 vCPU-hours."]}}